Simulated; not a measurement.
{"formula": "La2RhGe", "space_group": "P2_1/m", "property": "plasma frequency and Fermi velocity", "method": {"name": "r²SCAN", "program": "The DFT code and BoltzTraP2 26.3.1", "known_error": "In our tests on 28 metals, its plasma frequencies missed the measured ones by 13% in the median and were mostly too high, most of all in the magnets Fe and FeSn, at 1.7 and 2.6 times the measured."}, "notes": ["BoltzTraP2 interpolated the bands from 721 irreducible k-points. The sums over the Fermi surface are at 300 K, without spin–orbit coupling. The plasma frequency is Drude's, unscreened. All electrons are taken to have one mean free path λ, which isn't calculated. Correlations that make electrons heavier are left out."], "caution": "The crystal's structure or ground state is in some doubt; see the notes after the results.", "structure": {"cell": {"a": 6.009, "b": 4.593, "c": 8.185, "beta": 110.68}, "sites": [["La", "2e", 0.1864, 0.25, 0.4231], ["La", "2e", 0.7109, 0.25, 0.9412], ["Rh", "2e", 0.2045, 0.25, 0.7726], ["Ge", "2e", 0.6257, 0.25, 0.2938]], "relaxed_in": "r²SCAN", "starting_structure": "a calculated one from the Alexandria database"}, "values": {"plasma_frequency_eV": 2.65, "rms_fermi_velocity_1e5_m_per_s": 3.6, "resistivity_times_mean_free_path_1e-16_ohm_m2": 26.9, "lowest_plasma_frequency_eV": 1.69, "highest_plasma_frequency_eV": 3.4, "resistivity_times_mean_free_path_along_best_axis_1e-16_ohm_m2": 17.1, "resistivity_times_mean_free_path_along_worst_axis_1e-16_ohm_m2": 59.9}, "ground_state": {"method": "r²SCAN", "program": "dft", "energy_above_hull_meV_per_atom": 80, "magnetic_order": "none"}, "notes_on_the_results": {"notes": ["The plasma frequency is 3.40 eV along b, 2.56 at 18° from [101] and 1.69 along [10−1], with a root mean square of 2.65. On their own k-mesh, these sums have 0.55 states per eV and atom at the Fermi level.", "The resistivity times λ is 17.1 × 10⁻¹⁶ Ω m² along b, 27.3 at 16° from [101] and 59.9 at 3° from [10−1], with a harmonic mean of 26.9.", "The remaining notes are on the crystal's structure and ground state.", "The crystal's relaxation moved far from the starting structure."]}, "run_times": {"this_property": ["r²SCAN single point with band energies, 5 runs (8 atoms, 240 k-points): from 8 s (bands at 108 k-points) to 46 s (bands at 320 k-points) on 16 vCPUs, summing to 2.5 min.", "BoltzTraP2, band interpolation and Boltzmann transport, 3 runs (8 atoms, 6 bands): from 4 s (108 irreducible k-points) to 6 s (721 irreducible k-points) on 4 vCPUs (AMD EPYC), summing to 14 s.", "Together these used 42 vCPU-minutes."]}}